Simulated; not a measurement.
{"title": "the dangling bond of (*Si)₂(*SiH)Si• taking F from CHF₃, on Si(100)-(2×1), with one H on each dimer atom", "sort": "a dangling bond's halogenation", "process": "chemical etching, by neutral molecules or atoms in a vacuum, with no ions, light or solvent", "equation": "(*Si)₂(*SiH)Si• + CHF₃(g) → (*Si)₂(*SiH)SiF + CHF₂(g)", "notation": "A star marks an atom that is bound to the rest of the solid, a dot a dangling bond, and (g) one molecule or atom in the gas.", "surface": "Si(100)-(2×1), with one H on each dimer atom. On the reacting Si atom, H was taken off, which leaves a dangling bond.", "molecules": ["CHF₃, trifluoromethane"], "series": [{"series": "A dangling bond takes a halogen from a molecule (the surface: Si(100)-(2×1), with one H on each dimer atom; the site: 1; the atom's end groups: none; the atom's bonds to the solid: 3)", "what_changes": "the etchant", "here": "CHF₃"}, {"series": "A dangling bond takes a halogen from a molecule (the etchant: CHF₃; the atom's end groups: none; the atom's bonds to the solid: 3)", "what_changes": "the surface and its site", "here": "Si(100)-(2×1), with one H on each dimer atom; site 1; (*Si)₂(*SiH)Si"}], "method": {"slab": "The slab was cut from the bulk crystal, with 7 atomic layers and an H-capped back. The lowest 2 layers and their H are held. For this record DFT relaxed all but the 32 held atoms of the slab's 79 (Si₅₆H₂₃), in a periodic cell of 10.87 by 10.87 Å at 90° (1.18 nm²) that is 27.5 Å high. The cell's sides and the held atoms' places were set beforehand, with our DFT code, another plane-wave PAW code.", "dft": "Plane-wave PAW DFT in VASP 6.6.1, with a cutoff of 500 eV, a 2×2 mesh of k-points shifted from Γ by 0.5 and 0.5 of a step, Gaussian smearing of 0.01 eV and a dipole correction. Each gas is one molecule in a box, at the same cutoff. The PAW datasets are VASP's C_GW_new, F_GW_new, H_GW and Si, whose projectors are applied in real space on slabs. Structures were converged on r²SCAN+rVV10's own forces, to 0.03 eV/Å unless a doubt says otherwise, by our optimiser, in which a learned potential only chooses the next point. Each energy is then a single point from a fresh start, with its total moment held at a whole number. Where a closed shell on a slab had orbitals that polarise easily, or a narrow gap, a start with opposed moments was tried too, and a triplet if that won, if the gap was narrow or, in r²SCAN+rVV10, if one atom had filled and empty levels close together. A molecule with a small gap was tried at other total moments. Other methods began from r²SCAN+rVV10's moments, and on a slab kept an open shell's total. The lowest state is given, and that search can miss a lower one. The values in HSE06-D3(BJ), rev-vdW-DF2 and RPBE are such single points on r²SCAN+rVV10's structures, and not those methods' own minima or saddles. RPBE has no dispersion term, so can put a state that dispersion binds, as it does a large adsorbed molecule, far too high. Short launches in RPBE start each run, seed its spins, and print the charges of r²SCAN+rVV10's orbitals, which they then hold still. Their energies and forces, of which VASP can warn, aren't used. HSE06's exact exchange is on VASP's coarser grid (PRECFOCK = Fast), which by an estimate puts about 1% of such cases off by 0.02 to 0.05 eV, or over 10% of a small value.", "search": "Paths were searched with the potential PET-MAD (PET-MAD-S 1.6, learned from r²SCAN without spin), with D3(BJ) added. From 1 choice of reacting atoms it relaxed 112 poses with the bonds half made, tried to climb from 16 of them to saddles, and drove the bonds from 10 other starts, and found 24 paths, repeats included. 5 of the lowest paths were then tried in DFT. The record gives one that runs downhill from the gas if there is one, and otherwise the lowest, preferring those without side reactions. Each saddle has a negative curvature in DFT, and was followed down on both sides. A lower path, or another reaction altogether, may exist. Any barrier between the gas and the path's start wasn't searched for in DFT. Beside those counts, a second search from 40 new starts, with another learned potential, offered DFT two further paths. The path that is given came from it. The lowest product was also sought by a second search, from new starts.", "clusters": "A value “on a cluster” is the slab's in HSE06-D3(BJ), plus the named method's less HSE06-D3(BJ)'s on CH10F3Si4, which is cut from each structure around the reacting atoms, with H on its 8 cut bonds. A gas is its own cluster. Those runs are PySCF's, all-electron and scalar-relativistic (X2C), with density fitting and no counterpoise correction. The functionals are in x2c-TZVPPall with added diffuse functions, and the VV10 and rVV10 terms are evaluated on densities that were converged without them. CCSD(T) is on restricted Hartree–Fock orbitals in x2c-TZVPPall, with a frozen core, and without the empty natural orbitals that MP2 and HSE06 hardly fill. MP2 adds those orbitals and the step to x2c-QZVPPall with diffuse functions, without extrapolating. Whatever the cluster leaves out, such as most of a molecule's binding by dispersion, stays the hybrid's. As a test of the cut, the change from r²SCAN+rVV10 to HSE06-D3(BJ) in the barrier differs by 0.04 eV between cluster and slab, or 3% of that value. In six steps of deposition, ωB97M-V's values on a cluster lay a mean 0.07 eV (6%) from its values on the whole slab in our DFT code, mostly binding more, and 0.19 eV (25%) for one adsorption.", "zero_point_terms": "They are harmonic, from the vibrations of 10 atoms at and around the reacting bonds, with all the others held. DFT's are from central differences of 0.03 Å, which soften the turning of an X–H, so that a free H₂'s or HF's reads up to about 200i cm⁻¹. "}, "known_errors": ["For five abstractions of H from silanes and germane by H or Br atoms in the gas, whose measured activation energies are 0.03 to 0.22 eV, r²SCAN+rVV10 and HSE06-D3(BJ) gave no barrier, and CCSD(T) on r²SCAN+rVV10's paths was 67% too low, so all missed our mark. These checks, and any counts of repeated searches, are from calculations in our DFT code, another code. The quickest 26 of 28 steps that were searched afresh in both codes had the same sort of outcome, though in one a search found only a part of the path. Their r²SCAN+rVV10 barriers and other energies differed by a mean 0.018 eV (under 2%), and by at most 0.05 eV but for two reaction energies (0.13 and 0.28 eV), whose searches probably found different products. The other 2 weren't compared.", "In a random 44 steps with a whole barrier, a harder search from another seed moved that by a mean 0.04 eV (3%), and lowered no highest saddle by over 0.05 eV, but in two it found only a barrier 0.3 or 0.5 eV (5 or 48%) higher. Of eight with a partial or stray path, it lowered one by 1.05 eV (75% of those barriers' mean). Of 11 with no barrier, it gave a saddle in one. ", "Energies are electronic ones, extrapolated to no smearing, with no zero-point, thermal or entropy terms and no spin–orbit coupling. They hold for this slab and coverage, and the slab's size wasn't varied for this case."], "doubts": ["Semilocal DFT spreads an unpaired electron too widely, which usually lowers a radical's barriers, and can remove them.", "This is the flat monohydride, whereas a wafer that was last cleaned in HF is rougher and richer in H."], "reacting_bonds": {"mechanism_searched": "The reacting Si atom takes F from the molecule, whose rest leaves as a radical. Its taking H instead wasn't searched, and may be easier.", "site_and_mechanism": "directly", "bonds_to_form": ["Si49–F82"], "bonds_to_break": ["F82–C80"]}, "outcome": "One saddle was found on the path.", "values": [{"quantity": "barrier", "definition": "The energy of the saddle less that of the adsorbed complex. The path itself starts 0.09 eV above the latter, and no barrier between those two was calculated.", "eV": {"r²SCAN+rVV10": 1.18, "CCSD(T) on a cluster": 1.68, "HSE06-D3(BJ)": 1.44, "rev-vdW-DF2": 0.98, "RPBE": 1.0, "ωB97M-V on a cluster": 1.52}, "agreement": "The slab's 3 methods with dispersion span 0.46 eV, or 39% of r²SCAN+rVV10's value.", "zero_point_term_to_add_eV": {"r²SCAN+rVV10": -0.08}}, {"quantity": "saddle's energy from the gas", "definition": "The energy of the saddle less that of the reactants apart. It's negative where the saddle lies below the gas's level.", "eV": {"r²SCAN+rVV10": 0.98, "CCSD(T) on a cluster": 1.53, "HSE06-D3(BJ)": 1.28, "rev-vdW-DF2": 0.8, "RPBE": 1.17, "ωB97M-V on a cluster": 1.37}, "agreement": "The slab's 3 methods with dispersion agree on the sign, and span 0.48 eV, or 49% of r²SCAN+rVV10's value. RPBE, without dispersion, has the same sign as r²SCAN+rVV10.", "zero_point_term_to_add_eV": {"r²SCAN+rVV10": -0.07}}, {"quantity": "reverse barrier", "definition": "The energy of the saddle less that of the path's end.", "eV": {"r²SCAN+rVV10": 1.56, "CCSD(T) on a cluster": 2.0, "HSE06-D3(BJ)": 1.65, "rev-vdW-DF2": 1.25, "RPBE": 1.31, "ωB97M-V on a cluster": 1.85}, "agreement": "The slab's 3 methods with dispersion span 0.40 eV, or 26% of r²SCAN+rVV10's value.", "zero_point_term_to_add_eV": {"r²SCAN+rVV10": 0.01}}, {"quantity": "largest rise", "definition": "Each method's own largest rise from one state to a later one, between the reactants and the products, among the states that it calculated. In r²SCAN+rVV10 it's from the adsorbed complex to the saddle.", "eV": {"r²SCAN+rVV10": 1.18, "CCSD(T) on a cluster": 1.68, "HSE06-D3(BJ)": 1.44, "rev-vdW-DF2": 0.98, "RPBE": 1.17, "ωB97M-V on a cluster": 1.52}, "agreement": "The slab's 3 methods with dispersion span 0.46 eV, or 39% of r²SCAN+rVV10's value.", "zero_point_term_to_add_eV": {"r²SCAN+rVV10": -0.08}}, {"quantity": "adsorption energy", "definition": "The energy of the adsorbed complex less that of the reactants apart. It's negative where the gas binds, before it reacts. Only places near the reacting sites were searched.", "eV": {"r²SCAN+rVV10": -0.21, "CCSD(T) on a cluster": -0.15, "HSE06-D3(BJ)": -0.17, "rev-vdW-DF2": -0.18, "RPBE": 0.16, "ωB97M-V on a cluster": -0.15}, "agreement": "The slab's 3 methods with dispersion agree on the sign, and span 0.04 eV, or 19% of r²SCAN+rVV10's value. RPBE, without dispersion, has the opposite sign to r²SCAN+rVV10.", "zero_point_term_to_add_eV": {"r²SCAN+rVV10": 0.02}}, {"quantity": "reaction energy", "definition": "The energy of the products apart less that of the reactants apart. It's negative where the step releases energy. The surface after was relaxed from this path's end, and may not be in its lowest form.", "eV": {"r²SCAN+rVV10": -0.38, "CCSD(T) on a cluster": -0.31, "HSE06-D3(BJ)": -0.22, "rev-vdW-DF2": -0.29, "RPBE": -0.32, "ωB97M-V on a cluster": -0.32}, "agreement": "The slab's 3 methods with dispersion agree on the sign, and span 0.16 eV, or 42% of r²SCAN+rVV10's value. RPBE, without dispersion, has the same sign as r²SCAN+rVV10.", "zero_point_term_to_add_eV": {"r²SCAN+rVV10": -0.09}}, {"quantity": "reaction energy before anything leaves", "definition": "The energy of the path's end less that of the reactants apart.", "eV": {"r²SCAN+rVV10": -0.58, "CCSD(T) on a cluster": -0.47, "HSE06-D3(BJ)": -0.37, "rev-vdW-DF2": -0.45, "RPBE": -0.14, "ωB97M-V on a cluster": -0.49}, "agreement": "The slab's 3 methods with dispersion agree on the sign, and span 0.21 eV, or 36% of r²SCAN+rVV10's value. RPBE, without dispersion, has the same sign as r²SCAN+rVV10.", "zero_point_term_to_add_eV": {"r²SCAN+rVV10": -0.07}}, {"quantity": "desorption energy of what leaves", "definition": "The energy of the products apart less that of the path's end. It includes the surface's relaxation afterwards, and no barrier to it was searched for.", "eV": {"r²SCAN+rVV10": 0.2, "CCSD(T) on a cluster": 0.16, "HSE06-D3(BJ)": 0.15, "rev-vdW-DF2": 0.17, "RPBE": -0.17, "ωB97M-V on a cluster": 0.17}, "agreement": "The slab's 3 methods with dispersion agree on the sign, and span 0.05 eV, or 25% of r²SCAN+rVV10's value. RPBE, without dispersion, has the opposite sign to r²SCAN+rVV10.", "zero_point_term_to_add_eV": {"r²SCAN+rVV10": -0.02}}], "rate_constants": {"about": "log₁₀ of rates in s⁻¹ over one saddle at one site, by harmonic transition-state theory. Each takes its method's energies, and r²SCAN+rVV10's quantum vibrations of the atoms that the zero-point terms cover, with those under 50 cm⁻¹ raised to that. The spread is that of the methods with dispersion. It isn't the whole error, since tunnelling, other paths, anharmonic motion and the other atoms' entropy are left out. None is given where a barrier is too low for the theory, or from a molecule that the method binds by under 3kT. They haven't been checked against measurements, and aren't rates of growth or etching.", "tables": [{"of": "From the gas over the saddle. It's for a free site and an ideal gas at 1 Torr, and holds while adsorbed molecules mostly desorb again. None is given where they would mostly fill the site.", "rates": [{"celsius": 25, "log10_per_second": {"r²SCAN+rVV10": -13.7, "CCSD(T) on a cluster": -23.1, "HSE06-D3(BJ)": -18.8, "rev-vdW-DF2": -10.6, "RPBE": -16.9, "ωB97M-V on a cluster": -20.3}, "spread_in_decades": 12.5}, {"celsius": 250, "log10_per_second": {"r²SCAN+rVV10": -6.5, "CCSD(T) on a cluster": -11.8, "HSE06-D3(BJ)": -9.4, "rev-vdW-DF2": -4.8, "RPBE": -8.3, "ωB97M-V on a cluster": -10.3}, "spread_in_decades": 7.0}, {"celsius": 600, "log10_per_second": {"r²SCAN+rVV10": -2.4, "CCSD(T) on a cluster": -5.6, "HSE06-D3(BJ)": -4.2, "rev-vdW-DF2": -1.4, "RPBE": -3.5, "ωB97M-V on a cluster": -4.7}, "spread_in_decades": 4.2}]}, {"of": "From the adsorbed complex over the saddle. The molecule can desorb instead, so this doesn't rank gases by how readily they react.", "rates": [{"celsius": 25, "log10_per_second": {"r²SCAN+rVV10": -6.1, "CCSD(T) on a cluster": -14.6, "HSE06-D3(BJ)": -10.5, "rev-vdW-DF2": -2.6, "RPBE": null, "ωB97M-V on a cluster": -11.8}, "spread_in_decades": 12.0}, {"celsius": 250, "log10_per_second": {"r²SCAN+rVV10": 2.1, "CCSD(T) on a cluster": -2.7, "HSE06-D3(BJ)": -0.4, "rev-vdW-DF2": 4.1, "RPBE": null, "ωB97M-V on a cluster": -1.1}, "spread_in_decades": 6.8}]}, {"of": "Backwards from the path's end over the saddle. The molecule can desorb instead, so this doesn't rank gases by how readily they react.", "rates": [{"celsius": 25, "log10_per_second": {"r²SCAN+rVV10": -14.3, "CCSD(T) on a cluster": -21.7, "HSE06-D3(BJ)": -15.9, "rev-vdW-DF2": -9.0, "RPBE": null, "ωB97M-V on a cluster": -19.3}, "spread_in_decades": 12.7}, {"celsius": 250, "log10_per_second": {"r²SCAN+rVV10": -2.9, "CCSD(T) on a cluster": -7.2, "HSE06-D3(BJ)": -3.9, "rev-vdW-DF2": 0.0, "RPBE": null, "ωB97M-V on a cluster": -5.8}, "spread_in_decades": 7.2}]}]}, "notes": ["A separate search over sites and conformers found no product of this equation alone that lies more than 0.05 eV below this path's."], "states": {"about": "All of these are r²SCAN+rVV10's, unless a key names another method. An atom's number is its place in the cell, and a bonded neighbour is any atom within about 1.3 times the sum of the covalent radii, which at a saddle can be a mere contact. Energies count from the surface before the step, with any arriving gas far away. An imaginary wavenumber is from DFT's curvature along a direction that the optimiser's model gave, so its size is roughly a lower limit. Stiff vibrations are the harmonic ones above 1300 cm⁻¹, of the atoms around the reacting bonds alone. An atom's moment is that within its Voronoi cell. A slab's gap and edges are those of the whole thin slab at its k-points, surface states and underside included, so they aren't the material's own. Those points omit Γ, so they can overstate even the slab's gap, and serve only to compare states. Where a molecule has no bound empty level, its LUMO is a state of its box. The dipole is the whole cell's, and is positive where its positive end is on top. Bader's charges are left out where their basins were doubtful, and on a slab with covalent bonds between like atoms, where their signs can mislead. Hirshfeld's are on another scale, and are usually several times smaller. ", "in_order": [{"state": "the surface before the step", "is": "a minimum", "stiff_vibrations_per_cm": [2159], "bonded_neighbours_Å": {"Si49": "Si48 2.34, Si41 2.34, Si52 2.40"}, "hirshfeld_charges_e": {"Si49": 0.01}, "moments_muB": {"cell": 1.0, "Si49": 0.67}, "gap_eV": {"r²SCAN+rVV10": 1.12, "HSE06-D3(BJ)": 1.47}, "band_edges_from_the_vacuum_eV": {"r²SCAN+rVV10": {"highest_filled": -5.1, "lowest_empty": -3.97}, "HSE06-D3(BJ)": {"highest_filled": -5.29, "lowest_empty": -3.82}}, "dipole_e_Å": 0.03}, {"state": "the arriving gas", "is": "a molecule of CHF₃", "lengths_Å": {"F82–C80": 1.34}, "stiff_vibrations_per_cm": [1368, 1372, 3106], "bonded_neighbours_Å": {"C80": "H81 1.09, F82 1.34, F84 1.34, F83 1.34", "F82": "C80 1.34"}, "hirshfeld_charges_e": {"C80": 0.25, "F82": -0.1}, "homo_lumo_gap_eV": {"r²SCAN+rVV10": 9.81, "HSE06-D3(BJ)": 10.62}}, {"state": "the adsorbed complex", "is": "a minimum off the path, the lowest that was found with the gas whole, which may lie at another site", "energy_eV": -0.21, "lengths_Å": {"F82–C80": 1.34, "F83–Si45": 3.37, "F83–Si48": 3.41}, "stiff_vibrations_per_cm": [1356, 1364, 2159, 3097], "bonded_neighbours_Å": {"Si45": "Si38 2.35, Si53 2.36, Si54 2.36, Si33 2.38", "Si48": "Si49 2.34, Si36 2.35, Si56 2.36, Si33 2.38", "C80": "H81 1.09, F82 1.34, F84 1.34, F83 1.35", "F82": "C80 1.34", "F83": "C80 1.35"}, "hirshfeld_charges_e": {"Si45": 0.0, "Si48": -0.01, "C80": 0.24, "F82": -0.09, "F83": -0.07}, "moments_muB": {"cell": 1.0, "Si49": 0.62}, "gap_eV": {"r²SCAN+rVV10": 1.11, "HSE06-D3(BJ)": 1.46}, "dipole_e_Å": 0.0}, {"state": "the path's start", "is": "a minimum", "energy_eV": -0.12, "lengths_Å": {"Si49–F82": 3.53, "F82–C80": 1.34}}, {"state": "the saddle", "is": "a saddle", "energy_eV": 0.98, "lengths_Å": {"Si49–F82": 2.0, "F82–C80": 1.71}, "angles_deg": {"C80–F82–Si49": 159}, "imaginary_wavenumber_per_cm": 695, "stiff_vibrations_per_cm": [1358, 2151, 3167], "bonded_neighbours_Å": {"Si49": "F82 2.00, Si41 2.34, Si48 2.34, Si52 2.39", "C80": "H81 1.09, F83 1.31, F84 1.31, F82 1.71", "F82": "C80 1.71, Si49 2.00"}, "hirshfeld_charges_e": {"Si49": 0.08, "C80": 0.24, "F82": -0.16}, "moments_muB": {"cell": 1.0, "Si49": 0.34, "C80": 0.26}, "gap_eV": {"r²SCAN+rVV10": 0.61, "HSE06-D3(BJ)": 0.87}, "dipole_e_Å": 0.28}, {"state": "the path's end", "is": "a minimum", "energy_eV": -0.58, "lengths_Å": {"Si49–F82": 1.62, "F82–C80": 3.2}, "stiff_vibrations_per_cm": [1310, 2156, 3099], "bonded_neighbours_Å": {"Si49": "F82 1.62, Si48 2.35, Si41 2.36, Si52 2.41", "C80": "H81 1.09, F83 1.33, F84 1.34", "F82": "Si49 1.62"}, "hirshfeld_charges_e": {"Si49": 0.18, "C80": 0.14, "F82": -0.2}, "moments_muB": {"cell": 1.0, "C80": 0.73}, "gap_eV": {"r²SCAN+rVV10": 1.65, "HSE06-D3(BJ)": 2.09}, "dipole_e_Å": 0.02}, {"state": "the surface after the step", "is": "a minimum", "lengths_Å": {"Si49–F82": 1.62}, "stiff_vibrations_per_cm": [2159], "bonded_neighbours_Å": {"Si49": "F82 1.62, Si41 2.35, Si48 2.35, Si52 2.41", "F82": "Si49 1.62"}, "hirshfeld_charges_e": {"Si49": 0.18, "F82": -0.2}, "gap_eV": {"r²SCAN+rVV10": 1.65, "HSE06-D3(BJ)": 2.09}, "band_edges_from_the_vacuum_eV": {"r²SCAN+rVV10": {"highest_filled": -5.44, "lowest_empty": -3.79}, "HSE06-D3(BJ)": {"highest_filled": -5.7, "lowest_empty": -3.61}}, "dipole_e_Å": -0.09}, {"state": "the leaving gas", "is": "a molecule of CHF₂", "stiff_vibrations_per_cm": [1313, 3101], "bonded_neighbours_Å": {"C80": "H81 1.09, F83 1.33, F84 1.33"}, "hirshfeld_charges_e": {"C80": 0.13}, "moments_muB": {"molecule": 1.0, "C80": 0.74}, "homo_lumo_gap_eV": {"r²SCAN+rVV10": 3.58, "HSE06-D3(BJ)": 4.52}}]}, "structures": {"about": "Positions in Å of the reacting groups and the atoms that hold them, with the vacuum along +z. The minima and saddles are r²SCAN+rVV10's. The slab is periodic in its plane, so two bonded atoms may be printed a cell apart.", "the path's start": "Si41 4.15 6.73 13.73; Si48 1.43 4.00 13.71; Si49 3.24 4.90 14.89; Si52 4.94 3.21 14.92; C80 2.08 7.90 18.48; H81 1.02 7.99 18.73; F82 2.30 6.85 17.68; F83 2.82 7.74 19.59; F84 2.51 9.00 17.85", "the saddle": "Si41 4.15 6.72 13.71; Si48 1.43 4.01 13.72; Si49 3.23 4.93 14.88; Si52 4.92 3.23 14.93; C80 2.19 7.04 17.66; H81 1.11 6.93 17.81; F82 2.60 5.79 16.57; F83 2.92 6.81 18.72; F84 2.56 8.13 17.04", "the path's end": "Si41 4.16 6.72 13.73; Si48 1.43 4.00 13.71; Si49 3.24 4.91 14.92; Si52 4.94 3.21 14.93; C80 2.52 8.19 17.71; H81 2.20 9.16 18.10; F82 2.82 5.27 16.44; F83 3.53 7.63 18.38; F84 2.78 8.20 16.40"}, "run_times": ["search for the step's paths with the learned potential PET-MAD and D3(BJ) (84 atoms): 626 s on 16 vCPUs (Intel Xeon).", "starts for a second search with the learned potential PET-MAD and D3(BJ) (84 atoms): 183 s on 8 vCPUs (AMD EPYC).", "searches for saddles and their ends with a learned potential, and not DFT (84 atoms): 38 s on one shared H100.", "single points on a second search's paths with the learned potential PET-MAD and D3(BJ) (84 atoms): 66 s on 4 vCPUs (Intel Xeon).", "search for the lowest product with the learned potential PET-MAD and D3(BJ) (84 atoms): 126 s on 16 vCPUs (AMD EPYC).", "first guesses at the step's saddles with the learned potential PET-MAD and D3(BJ) (84 atoms): 356 s on 16 vCPUs (AMD EPYC).", "relaxations with a learned potential, and not DFT (80 atoms): 12 s on one shared H100.", "checks of the proposed structures with the learned potential PET-MAD and D3(BJ) (84 atoms): 38 s on 8 vCPUs (Intel Xeon).", "single points of a molecule or a capped cluster in HSE06-D3(BJ), ωB97M-V, r²SCAN+rVV10, in a triple-zeta basis, in PySCF, 7 runs (4 to 18 atoms): 31 to 372 s each on 8 vCPUs (AMD EPYC, Intel Xeon).", "CCSD(T) of a molecule or a capped cluster in a triple-zeta basis, with MP2 in a quadruple-zeta one, in PySCF, 4 runs (13 to 18 atoms): 189 to 4,860 s each on 16 vCPUs (AMD EPYC).", "CCSD(T) of a molecule or a capped cluster in a triple-zeta basis, with MP2 in a quadruple-zeta one, in PySCF, 3 runs (4 to 14 atoms): 25 to 90 s each on 8 vCPUs (AMD EPYC, Intel Xeon)."]}